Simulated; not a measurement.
{"formula": "C20H12Cl2HgN2", "space_group": "P2/c", "property": "Bader charges", "method": {"name": "r²SCAN+rVV10, with Bader's analysis of the density", "program": "our DFT code", "known_error": "In our tests on over 100 crystals, our DFT code's and VASP's mean charges of an element differed by 0.01 e in the median, and by about 0.3 e at most, in perchlorates, where our DFT code's match a calculation with all the electrons."}, "notes": ["Sites are numbered by element in the order of the structure's list, and are given only where an element's atoms differ by 0.05 e or more.", "A Bader charge is not an oxidation state: in a salt it's usually smaller, and in an alloy it also counts how the atoms share the space.", "Our own script averages the atoms' charges, and gives any maximum of the density on a bond between two like atoms of a non-metal or metalloid to those atoms.", "The values leave out spin–orbit coupling.", "The remaining notes are on the crystal's structure and ground state.", "The gap in r²SCAN+rVV10 is typically 20 to 30% too narrow, by our tests."], "structure": {"cell": {"a": 12.315, "b": 4.771, "c": 15.247, "beta": 98.98}, "sites": [["N", "4g", 0.1241, 0.2049, 0.1925], ["H", "4g", 0.0368, 0.2181, 0.0658], ["H", "4g", 0.1501, 0.1488, 0.5063], ["H", "4g", 0.2202, 0.1708, 0.3151], ["H", "4g", 0.3202, 0.1591, 0.9188], ["H", "4g", 0.3434, 0.197, 0.7665], ["H", "4g", 0.4283, 0.2068, 0.3532], ["Hg", "2e", 0, 0.5322, 0.25], ["C", "4g", 0.105, 0.1186, 0.108], ["C", "4g", 0.168, 0.0838, 0.575], ["C", "4g", 0.2086, 0.0935, 0.2473], ["C", "4g", 0.2561, 0.2035, 0.6322], ["C", "4g", 0.2763, 0.1091, 0.7203], ["C", "4g", 0.3222, 0.4107, 0.6014], ["C", "4g", 0.3778, 0.4119, 0.0728], ["C", "4g", 0.3992, 0.0883, 0.9532], ["C", "4g", 0.4395, 0.2055, 0.0366], ["C", "4g", 0.459, 0.1142, 0.4172], ["Cl", "4g", 0.1117, 0.3743, 0.8894]], "relaxed_in": "r²SCAN+rVV10", "starting_structure": "a measured one from the Crystallography Open Database"}, "values": {"mean_charges_e": {"N": -1.31, "H": 0.09, "Hg": 0.89, "C": 0.09, "Cl": -0.55}, "charges_of_unlike_sites_e": {"C1": 0.55, "C2": 0.0, "C3": 0.54, "C4": 0.09, "C5": -0.01, "C6": -0.16, "C7": -0.19, "C8": -0.02, "C9": 0.1, "C10": -0.01}, "mean_basin_volumes_Å3": {"N": 13.9, "H": 6.5, "Hg": 23.3, "C": 11.1, "Cl": 33.1}}, "ground_state": {"method": "r²SCAN+rVV10", "program": "our DFT code", "energy_above_hull_meV_per_atom": 339, "magnetic_order": "none"}, "notes_on_the_results": {"notes": ["The basins leave out 6% of the cell, where the density is under 0.001 electrons per bohr³."]}, "run_times": {"this_property": ["Our DFT code, r²SCAN+rVV10 single point with Bader charges (74 atoms, 48 k-points): 47 s on 16 vCPUs (AMD EPYC)."]}}